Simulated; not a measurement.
{"material": "amorphous SiO₂/largely crystalline HfO₂ with an oxide layer of 50% V and 50% Zr", "family": "dipole layers between amorphous silica and largely crystalline hafnia", "design": {"dopant": "V", "codopant": "Zr", "share": 50}, "added_cations_1e14_per_cm2": {"V": 3.63, "Zr": 3.63}, "method": "Learned potentials made this structure. NEP89 quenched the two films, and PET-MAD relaxed them, and then, with every mass set to 25 u, melted the middle of the stack at 5000 K, held it at 3200 K for 4.5 ps, cooled it to 1400 K in 9 ps and then to 100 K, and relaxed it. r²SCAN at 500 eV (PAW, Γ point, dipole correction) then relaxed it for up to 12 steps, towards 0.12 eV/Å. Atoms tagged 0 stayed where the potentials put them, and those tagged 2 moved as one body. The undoped stacks' and crystalline oxides' values were calculated beforehand in the DFT code, with the same PAW files. A threshold shift is the vacuum step of a blank, which is the same stack with a layer of HfO₂, less this stack's.", "check_against_measurements": "This method missed its check: for six elements, differences between mean shifts were 0.32 V off, where 0.25 was allowed and predicting no change gives 0.44. That supports a large change's direction, and not its size. The other quantities are unchecked. No measured shift was compared for V. No measured shift was compared for Zr.", "limits": "There is no silicon channel, gate metal or fixed charge, and the layer was put at the interface by hand. The potentials have no explicit long-range electrostatics. PET-MAD's energies favour large dipoles more than r²SCAN's do, so it probably exaggerates differences between layers. The slab's free faces can set its gap. The melt's height is fixed by an assumed volume for each oxide, which the added thickness mostly repeats.", "note": "This is one small glass. Its step scatters from glass to glass by 0.6 to 1.2 V, depending on the layer, so only the mean of many is a prediction. A state's shares are as the DFT code divides it among the atoms, and another division would give other shares.", "zero_of_the_shifts": "The blank only adds HfO₂ to HfO₂, which should shift nothing, yet its vacuum step lies 0.26 ± 0.05 V from that of the stack with no layer, for an unknown cause. So the zero of these shifts is unsure by about that much, and those from the blank were mostly more negative than the measured ones. This layer's mean shift is negative from the blank and positive from the stack with no layer, so the calculation doesn't show which way it moves a threshold.", "threshold_shift_of_all_cells_V": {"mean": -0.211, "standard_error": 0.069, "cells": 127, "mean_from_the_stack_with_no_layer": 0.052}, "r2SCAN": {"vacuum_step_hafnia_less_silica_eV": -1.048, "slab_gap_eV": 0.705, "highest_filled_state_shares": {"Si": 0.05, "O": 0.95, "Hf": 0.0, "Zr": 0.0, "V": 0.0}, "lowest_empty_state_shares": {"Si": 0.0, "O": 0.26, "Hf": 0.03, "Zr": 0.01, "V": 0.71}, "threshold_shift_V": -0.747, "largest_force_left_eV_per_angstrom": 0.108, "dopants": {"V": {"effective_coordination_number": 3.93, "oxygen_bond_angstrom": 1.724, "share_of_its_oxygens_on_Si": 0.07, "share_of_its_oxygens_on_Hf": 0.4}, "Zr": {"effective_coordination_number": 4.95, "oxygen_bond_angstrom": 2.055, "share_of_its_oxygens_on_Si": 0.2, "share_of_its_oxygens_on_Hf": 0.5}}, "Si_O_Si_bridges": 46, "oxygens_on_one_Si": 4, "O_O_bonds": 0}, "structure_from_the_learned_potentials": {"cell_angstrom": [10.5, 10.5, 30.0], "elements": "Si O O Si O O Si O O O O O O O O O O O Si Si O Si O O O O Si Si O O Si O O Si Si O Si O Si Si O O O O Si Si O O O O O O O Si Si O O O Si Si Si O O Si O O O Si O O O Si O O O O Hf O O O O Hf O O O O Hf O O O O O O Hf O Hf O O Hf O O O O Hf Hf Hf Hf Hf O Hf Hf Hf Hf O Hf Hf Hf O Hf O O O O Hf O Hf O O O O O O O O O O Hf O O Hf O Hf O O Zr Zr V O O Zr O V O O O V O O O O O O V O Zr O O O O O", "tags": "00100110100011011001000010011011101100100111100001101101110010010111010111121121111211222212122221221222112121112122112211122111221212221122211211111111111111111111111111", "positions_angstrom": [[9.808, 4.388, 6.232], [6.827, 3.411, 8.026], [9.612, 6.954, 12.242], [0.954, 9.727, 6.68], [6.502, 7.398, 5.684], [4.855, 6.72, 10.143], [2.889, 4.462, 9.38], [2.878, 5.903, 8.588], [8.61, 7.824, 9.985], [0.759, 0.532, 5.694], [5.803, 4.938, 6.236], [9.678, 7.114, 7.688], [5.201, 5.561, 12.502], [4.919, 0.607, 11.713], [9.866, 4.404, 7.847], [3.087, 8.388, 9.445], [10.23, 1.487, 12.274], [4.779, 7.23, 7.521], [6.358, 0.833, 6.668], [9.136, 0.594, 11.366], [8.28, 4.0, 5.838], [10.03, 7.358, 6.124], [0.396, 3.266, 5.739], [7.738, 0.859, 7.566], [6.263, 4.504, 10.351], [0.888, 8.255, 5.998], [6.811, 3.658, 6.43], [9.72, 8.154, 11.148], [2.627, 9.848, 11.603], [4.859, 0.7, 7.384], [10.234, 3.972, 9.385], [3.009, 7.25, 11.878], [0.764, 2.754, 14.233], [3.263, 0.778, 7.818], [5.817, 3.418, 9.25], [3.232, 4.786, 10.957], [3.914, 7.117, 8.864], [10.159, 9.804, 7.702], [6.197, 1.585, 11.532], [6.037, 6.415, 6.879], [4.265, 3.652, 8.845], [10.259, 4.345, 12.616], [6.04, 2.009, 9.999], [1.428, 3.801, 9.319], [4.07, 6.088, 11.43], [0.844, 1.93, 6.544], [7.196, 6.24, 8.038], [6.655, 10.052, 5.687], [10.175, 5.834, 5.558], [2.661, 1.824, 11.942], [9.857, 5.381, 10.233], [2.39, 1.992, 7.107], [0.768, 8.2, 10.636], [3.406, 0.709, 11.056], [7.415, 8.677, 6.081], [9.439, 9.566, 11.894], [9.435, 2.882, 10.188], [3.281, 0.868, 9.459], [9.21, 0.554, 8.213], [8.287, 7.394, 8.456], [9.973, 2.86, 13.143], [6.299, 2.237, 5.823], [8.869, 8.301, 5.436], [2.339, 8.391, 10.898], [10.222, 1.77, 7.744], [7.839, 5.095, 12.289], [7.623, 0.949, 11.857], [6.378, 4.569, 11.938], [7.6, 8.695, 7.723], [9.132, 0.329, 9.788], [2.43, 9.941, 7.348], [9.371, 5.416, 11.772], [0.662, 10.388, 14.537], [6.164, 7.86, 20.615], [6.354, 5.288, 20.915], [6.205, 9.0, 24.552], [3.677, 1.648, 17.039], [2.656, 5.388, 20.882], [2.707, 9.003, 24.554], [7.388, 5.596, 18.575], [9.626, 5.465, 20.81], [9.635, 9.389, 19.162], [4.483, 5.993, 18.958], [4.452, 6.598, 22.55], [7.108, 4.302, 15.653], [4.364, 8.759, 19.048], [4.45, 2.6, 24.126], [9.703, 6.562, 24.511], [0.954, 9.322, 22.741], [2.704, 3.748, 24.564], [2.589, 7.42, 17.069], [6.201, 1.307, 24.497], [2.932, 1.806, 19.023], [2.704, 10.437, 23.021], [0.946, 1.352, 22.541], [6.206, 10.438, 23.024], [4.45, 1.347, 22.54], [3.123, 10.3, 17.057], [9.705, 10.442, 23.027], [9.705, 9.005, 24.559], [9.714, 7.965, 20.633], [4.455, 9.32, 22.735], [7.954, 1.351, 22.545], [4.455, 7.854, 24.131], [1.051, 1.15, 20.39], [5.8, 4.409, 19.268], [0.951, 2.6, 24.131], [2.55, 3.913, 19.386], [6.198, 3.748, 24.554], [7.991, 6.729, 20.408], [7.381, 5.963, 16.644], [0.794, 6.586, 20.339], [7.956, 7.854, 24.131], [2.376, 7.955, 20.289], [6.202, 5.188, 23.03], [2.702, 5.189, 23.036], [4.222, 7.19, 20.546], [2.78, 0.211, 20.955], [0.954, 7.856, 24.136], [9.702, 1.309, 24.501], [2.186, 5.124, 15.743], [7.094, 2.904, 18.636], [5.321, 0.838, 18.516], [9.704, 5.192, 23.037], [7.957, 6.6, 22.549], [2.436, 8.982, 18.356], [9.821, 0.168, 20.763], [6.006, 0.048, 20.832], [7.954, 4.074, 22.744], [7.958, 9.323, 22.738], [4.518, 3.263, 20.292], [2.704, 6.561, 24.507], [0.973, 10.314, 18.856], [2.7, 1.306, 24.492], [0.953, 4.075, 22.749], [6.207, 6.558, 24.501], [6.274, 9.368, 19.2], [9.868, 9.654, 16.906], [4.449, 4.071, 22.739], [7.952, 2.602, 24.131], [9.701, 3.751, 24.563], [4.421, 1.265, 20.437], [4.058, 3.925, 17.699], [0.95, 6.603, 22.553], [3.836, 5.883, 16.964], [6.856, 2.566, 14.796], [7.342, 10.21, 15.501], [8.516, 9.193, 14.673], [1.733, 2.729, 16.979], [0.539, 6.49, 16.869], [0.652, 7.826, 15.268], [10.194, 9.214, 15.344], [7.949, 1.278, 16.204], [7.875, 0.323, 18.669], [8.616, 2.689, 13.937], [6.884, 1.473, 17.818], [1.435, 5.409, 18.541], [6.37, 0.45, 14.361], [10.288, 4.436, 16.347], [0.449, 7.774, 18.484], [5.642, 2.06, 16.437], [3.234, 1.721, 14.985], [1.158, 3.722, 15.789], [9.102, 6.807, 16.456], [1.985, 1.141, 13.689], [6.127, 2.988, 12.558], [0.946, 3.066, 20.083], [6.502, 9.522, 16.759], [5.514, 6.57, 16.292], [7.927, 8.223, 18.881]]}, "structure_after_r2SCAN": {"cell_angstrom": [10.5, 10.5, 30.0], "elements": "Si O O Si O O Si O O O O O O O O O O O Si Si O Si O O O O Si Si O O Si O O Si Si O Si O Si Si O O O O Si Si O O O O O O O Si Si O O O Si Si Si O O Si O O O Si O O O Si O O O O Hf O O O O Hf O O O O Hf O O O O O O Hf O Hf O O Hf O O O O Hf Hf Hf Hf Hf O Hf Hf Hf Hf O Hf Hf Hf O Hf O O O O Hf O Hf O O O O O O O O O O Hf O O Hf O Hf O O Zr Zr V O O Zr O V O O O V O O O O O O V O Zr O O O O O", "tags": "00100110100011011001000010011011101100100111100001101101110010010111010111121121111211222212122221221222112121112122112211122111221212221122211211111111111111111111111111", "positions_angstrom": [[9.808, 4.388, 6.232], [6.827, 3.411, 8.026], [9.603, 6.823, 12.284], [0.954, 9.727, 6.68], [6.502, 7.398, 5.684], [4.86, 6.698, 10.136], [2.888, 4.457, 9.37], [2.878, 5.903, 8.588], [8.607, 7.727, 9.999], [0.759, 0.532, 5.694], [5.803, 4.938, 6.236], [9.678, 7.114, 7.688], [5.212, 5.489, 12.497], [4.867, 0.543, 11.658], [9.866, 4.404, 7.847], [3.08, 8.374, 9.479], [10.169, 1.331, 12.196], [4.779, 7.23, 7.521], [6.358, 0.833, 6.668], [9.064, 0.422, 11.352], [8.28, 4.0, 5.838], [10.03, 7.358, 6.124], [0.396, 3.266, 5.739], [7.738, 0.859, 7.566], [6.251, 4.453, 10.354], [0.888, 8.255, 5.998], [6.811, 3.658, 6.43], [9.71, 8.004, 11.175], [2.567, 9.816, 11.622], [4.859, 0.7, 7.384], [10.252, 3.951, 9.374], [3.061, 7.231, 11.914], [0.682, 2.453, 14.166], [3.263, 0.778, 7.818], [5.811, 3.388, 9.239], [3.224, 4.782, 10.946], [3.914, 7.117, 8.864], [10.159, 9.804, 7.702], [6.154, 1.501, 11.473], [6.037, 6.415, 6.879], [4.265, 3.652, 8.845], [10.241, 4.191, 12.653], [6.014, 1.957, 9.952], [1.442, 3.771, 9.287], [4.098, 6.054, 11.43], [0.844, 1.93, 6.544], [7.196, 6.24, 8.038], [6.655, 10.052, 5.687], [10.175, 5.834, 5.558], [2.593, 1.775, 11.926], [9.947, 5.337, 10.279], [2.39, 1.992, 7.107], [0.771, 8.092, 10.704], [3.353, 0.685, 11.041], [7.415, 8.677, 6.081], [9.37, 9.416, 11.885], [9.418, 2.879, 10.159], [3.243, 0.848, 9.451], [9.21, 0.554, 8.213], [8.287, 7.394, 8.456], [9.907, 2.685, 13.094], [6.299, 2.237, 5.823], [8.869, 8.301, 5.436], [2.336, 8.33, 10.933], [10.222, 1.77, 7.744], [7.847, 4.966, 12.273], [7.556, 0.815, 11.796], [6.375, 4.478, 11.938], [7.6, 8.695, 7.723], [9.114, 0.265, 9.774], [2.43, 9.941, 7.348], [9.391, 5.282, 11.793], [0.535, 10.043, 14.378], [5.968, 7.51, 20.509], [6.082, 4.938, 20.789], [5.963, 8.606, 24.427], [3.521, 1.266, 16.944], [2.431, 4.985, 20.745], [2.465, 8.609, 24.429], [7.213, 5.189, 18.491], [9.408, 5.089, 20.681], [9.421, 9.005, 19.021], [4.315, 5.652, 18.83], [4.21, 6.203, 22.424], [6.947, 4.027, 15.616], [4.164, 8.409, 18.944], [4.208, 2.206, 24.001], [9.461, 6.167, 24.386], [0.712, 8.928, 22.616], [2.462, 3.354, 24.438], [2.436, 7.064, 16.966], [5.959, 0.913, 24.372], [2.748, 1.424, 18.904], [2.462, 10.043, 22.895], [0.704, 0.958, 22.416], [5.964, 10.044, 22.899], [4.208, 0.953, 22.415], [2.935, 9.935, 16.947], [9.463, 10.048, 22.902], [9.463, 8.611, 24.433], [9.49, 7.579, 20.475], [4.213, 8.926, 22.61], [7.712, 0.957, 22.419], [4.213, 7.46, 24.005], [0.812, 0.767, 20.274], [5.586, 4.018, 19.136], [0.709, 2.206, 24.006], [2.329, 3.524, 19.229], [5.956, 3.354, 24.428], [7.772, 6.34, 20.288], [7.254, 5.69, 16.599], [0.588, 6.2, 20.216], [7.714, 7.46, 24.006], [2.179, 7.563, 20.175], [5.96, 4.794, 22.905], [2.46, 4.795, 22.911], [4.036, 6.811, 20.436], [2.546, -0.173, 20.822], [0.712, 7.462, 24.011], [9.46, 0.915, 24.376], [2.124, 4.768, 15.609], [6.918, 2.511, 18.522], [5.137, 0.474, 18.389], [9.462, 4.797, 22.912], [7.715, 6.206, 22.424], [2.236, 8.623, 18.26], [9.595, -0.231, 20.629], [5.786, -0.322, 20.711], [7.712, 3.68, 22.618], [7.716, 8.928, 22.613], [4.325, 2.874, 20.166], [2.462, 6.167, 24.382], [0.752, 9.947, 18.728], [2.458, 0.912, 24.366], [0.711, 3.681, 22.624], [5.965, 6.164, 24.376], [6.067, 8.996, 19.098], [9.711, 9.318, 16.738], [4.207, 3.677, 22.613], [7.71, 2.208, 24.006], [9.459, 3.357, 24.438], [4.2, 0.884, 20.331], [3.951, 3.595, 17.583], [0.708, 6.208, 22.428], [3.732, 5.569, 16.836], [6.78, 2.293, 14.745], [7.232, 9.907, 15.34], [8.379, 8.858, 14.509], [1.626, 2.442, 16.965], [0.419, 6.141, 16.751], [0.511, 7.477, 15.131], [10.059, 8.866, 15.184], [7.83, 0.966, 16.103], [7.686, -0.072, 18.54], [8.543, 2.498, 13.873], [6.701, 1.094, 17.694], [1.218, 5.044, 18.424], [6.302, 0.207, 14.199], [10.206, 4.112, 16.201], [0.279, 7.422, 18.355], [5.497, 1.697, 16.316], [3.048, 1.387, 14.91], [1.09, 3.384, 15.703], [8.989, 6.483, 16.376], [1.864, 0.82, 13.551], [6.095, 2.884, 12.509], [0.756, 2.689, 19.97], [6.334, 9.241, 16.563], [5.404, 6.323, 16.231], [7.698, 7.816, 18.712]]}, "run_times": ["melt and quench of 2 cells with the learned potential PET-MAD, 64 runs (170 atoms): 2,926 to 6,431 s each on 4 vCPUs (AMD EPYC, Intel Xeon).", "r²SCAN relaxation, 128 runs (170 atoms): 110 to 1,240 s each on 16 vCPUs (AMD EPYC, Intel Xeon).", "HSE06 single point, 3 runs (170 atoms): 637 to 2,384 s each on 16 vCPUs (AMD EPYC, Intel Xeon)."]}